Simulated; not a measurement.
{"molecule": "Co(EtCp)F", "what": "How (ethylcyclopentadienyl)fluorocobalt ionises, takes up an electron and breaks into ions, in the gas", "formula": "C7H9CoF", "ligands": {"EtCp": "ethylcyclopentadienyl"}, "about": "Each species is calculated as one molecule in vacuum, in its lowest form found. Molecules are chosen to fill series, and some have never been made.", "series": ["The ions of M(EtCp)F, in the gas", "The ions of CoFX, in the gas", "The ions of Co(EtCp)X, in the gas", "The ions of Co(EtCp)₂₋ₙFₙ, in the gas", "Ions by the loss of EtCp from M(EtCp)F, in the gas", "Ions by the loss of X from CoFX, in the gas", "Ions by the loss of EtCp from Co(EtCp)X, in the gas", "Ions by the loss of F from M(EtCp)F, in the gas", "Ions by the loss of F from CoFX, in the gas", "Ions by the loss of X from Co(EtCp)X, in the gas"], "method": {"program": "PySCF 2.15.1, with density fitting. Our own code converges most of its orbitals, by direct minimisation, moves the atoms, and does some of its sums in a faster order.", "structures": "Relaxed in ωB97X-D3(BJ) and def2-TZVP (def2-SVP on C and H past 12 atoms), with core potentials beyond Kr, and with diffuse s and p functions for an anion. Differences of its forces gave the harmonic vibrations. Hirshfeld's charges and spins rest on spherical, spin-restricted Hartree–Fock atoms in their ground configurations, with fractional fillings.", "search": "A neutral's shapes, conformers and spins were searched with the learned potential OrbMol-v2, and then with DFT. Each ion was relaxed in its likely spins, first in def2-SVP, from the neutral's structure, from forms that the potential proposed and, with up to 8 atoms, from stretched and bent ones. It's the lowest form that any start reached, even if its bonds changed. Other isomers weren't searched for, and may lie lower.", "energies": "Differences of single points on those structures, with all electrons and scalar relativity (X2C), in x2c-TZVPPall with diffuse s, p and d functions (on H, x2c-TZVPall with a diffuse s). Each electronic state is the lowest found in ωB97X-D3(BJ), and the other methods start from it. Open shells are unrestricted, and so is a singlet where that was found to lower it. The main method is ωB97M-V, whose VV10 term is added after convergence, and B2GP-PLYP is a double hybrid. Each species has the spin that is lowest in ωB97M-V, unless all three other functionals put another lower. PBE0, and r²SCAN more so, tend to spread a hole or an extra electron too widely, which makes such ions too stable. An anion counts only if it holds its electron, in ωB97M-V and at its own structure, since the energy of one that doesn't depends on the basis.", "shared_terms": "Every method's value includes the same spin–orbit shift, from two-component X2C with Boettger's screening, in a split-valence basis, with 30% exact and 70% non-collinear Slater exchange, whose spin part is scaled where a transition metal's spin would otherwise change. In tests that scaling itself lowered a state by up to 0.14 eV (2% of an ionisation energy), and which states had it isn't recorded. The shift can also miss much of a degenerate level's lowering, which matters most in small radicals of heavy metals. Adiabatic values and thresholds are for 0 K, with the same unscaled zero-point energies. Vertical ones have none. An affinity is positive where the anion lies below the neutral.", "neutrals_whose_search_was_refined_in_PBE0-D3(BJ)_in_dft": ["Co(EtCp)F", "CoF", "EtCp", "Co(EtCp)"]}, "checks_against_measurements": ["On 24 measured vertical ionisation energies of transition metals' compounds (d⁰ and d¹⁰ halides and oxides, metallocenes and two carbonyls), ωB97M-V is off by a mean of 0.22 eV (2.3%), which passes the limit of 5% that was set beforehand, as do its trends. It had no case like this one, so this counts as unchecked.", "On 23 measured adiabatic ionisation energies of transition metals' compounds (small oxides, carbonyls, Cp compounds and three monofluorides), ωB97M-V is off by a mean of 0.22 eV (2.9%), which passes the limit of 5% that was set beforehand, as do its trends. It had no case like this one, so this counts as unchecked.", "On 36 measured adiabatic electron affinities of transition metals' compounds (mostly oxides and carbonyls, with only two halides), ωB97M-V is off by a mean of 0.20 eV (9.8%), which passes the limit of 12% that was set beforehand, as do its trends. It had no case like this one, so this counts as unchecked.", "On 14 measured vertical detachment energies (two thirds of them of metal halides' closed-shell anions), ωB97M-V is off by a mean of 0.13 eV (2.7%), but that is too few to judge. It gave no value for 1 more. Its mean signed error is -2.0%, and its largest is 0.22 eV. Its differences between related molecules are 17% off, and 5 of the 5 that are clearly not zero have the right sign. The other methods' mean errors are PBE0-D3(BJ) 11.1% on 14, r²SCAN-D4 15.0% on 14, B2GP-PLYP-D3(BJ) 5.4% on 14, CCSD(T) 1.2% on 14.", "On 16 measured thresholds of dissociative ionisation (of halomethanes, three hydrides and three carbonyls), ωB97M-V is off by a mean of 0.25 eV (2.1%), which passes the limit of 3% that was set beforehand, as do its trends. It had no case like this one, so this counts as unchecked.", "Vertical affinities and the other thresholds have no check of their own."], "check_of_the_search": "120 of these molecules, of up to 25 atoms, were drawn at random and calculated again from other starts, with twice the search. Of 63 main-group ones, 59 kept their ionisation energies and adiabatic affinity within 0.05 eV (about 0.5% of an ionisation energy), and in 1 a value changed by over 0.2 eV or only one search found the ion. Of 57 with a transition metal, 54 kept their ionisation energies and adiabatic affinity within 0.05 eV (about 0.5% of an ionisation energy), and in none a value changed by over 0.2 eV or only one search found the ion.", "check_in_a_second_code": "Psi4 1.11 repeated ωB97M-V's single points for 56 small molecules drawn at random, from its own first guess and with no search for the electronic state. Of 99 adiabatic ionisation energies and affinities, 88 agree within 0.02 eV (about 0.2% of an ionisation energy, or 1% of an affinity), and 9 differ by over 0.1 eV. In 8 of those Psi4's total energies are the higher, as they would be if it stopped in a higher state. The median difference is 0.3 meV. ", "doubts": ["Some of these results are doubtful; see the notes after them."], "ionisation": {"vertical_ionisation_energy": {"eV": {"ωB97M-V": 8.38, "PBE0-D3(BJ)": 8.3, "r²SCAN-D4": 8.07, "B2GP-PLYP-D3(BJ)": 8.5}, "agreement": "They agree on its sign, and span 0.43 eV (5% of ωB97M-V's).", "of_which_eV": {"spin–orbit": 0.0}}, "adiabatic_ionisation_energy": {"eV": {"ωB97M-V": 8.12, "PBE0-D3(BJ)": 8.03, "r²SCAN-D4": 7.79, "B2GP-PLYP-D3(BJ)": 8.26}, "agreement": "They agree on its sign, and span 0.47 eV (6% of ωB97M-V's).", "of_which_eV": {"zero-point": -0.02, "spin–orbit": 0.0}}, "the_ion's_relaxation_from_the_neutral's_structure_in_ωB97M-V_eV": -0.24, "the_orbital_that_is_emptied_in_ωB97M-V": {"percent_on": {"C 2p": 83, "Co 3d": 9}, "rms_radius_Å": 1.9, "without_that_electron_it_is_a": "triplet"}}, "attachment": {"vertical_electron_affinity": {"eV": {"ωB97M-V": 1.04, "PBE0-D3(BJ)": 1.01, "r²SCAN-D4": 1.2, "B2GP-PLYP-D3(BJ)": 1.49}, "agreement": "They agree on its sign, and span 0.48 eV (46% of ωB97M-V's).", "of_which_eV": {"spin–orbit": -0.01}}, "adiabatic_electron_affinity": {"eV": {"ωB97M-V": 1.19, "PBE0-D3(BJ)": 1.14, "r²SCAN-D4": 1.31, "B2GP-PLYP-D3(BJ)": 1.63}, "agreement": "They agree on its sign, and span 0.49 eV (41% of ωB97M-V's).", "of_which_eV": {"zero-point": 0.07, "spin–orbit": -0.01}}, "anion's_vertical_detachment_energy": {"eV": {"ωB97M-V": 1.21, "PBE0-D3(BJ)": 1.19, "r²SCAN-D4": 1.37, "B2GP-PLYP-D3(BJ)": 1.66}, "agreement": "They agree on its sign, and span 0.47 eV (39% of ωB97M-V's).", "of_which_eV": {"spin–orbit": -0.01}}, "the_ion's_relaxation_from_the_neutral's_structure_in_ωB97M-V_eV": -0.08, "the_extra_electron's_orbital_in_the_relaxed_anion_in_ωB97M-V": {"percent_on": {"Co 3d": 92, "C 2p": 6}, "rms_radius_Å": 1.0, "without_that_electron_it_is_a": "quartet"}}, "breaking": {"a_threshold_is": "The least energy that an electron has to bring, for two parts at rest in their lowest forms. An ion can appear later than that, since no barrier or rate of breaking is calculated, and attachment happens only at the molecule's resonances, which aren't calculated either. A negative threshold means that the step gives out energy. To break a bond into neutrals or an ion pair, an electron usually has to excite the molecule first, which can take several eV more than the energy given. Only the breaks that are listed were calculated, and another, such as one within a ligand or the loss of H2 or HX, may need less.", "breaks": [{"parts": [{"species": "CoF", "name": "cobalt monofluoride", "spins": {"CoF": "triplet", "CoF⁺": "quartet", "CoF⁻": "quartet"}, "in_ωB97M-V_eV": {"adiabatic ionisation energy": 8.71, "adiabatic electron affinity": 1.41}}, {"species": "EtCp", "name": "ethylcyclopentadienyl radical", "spins": {"EtCp": "doublet", "EtCp⁺": "triplet", "EtCp⁻": "singlet"}, "in_ωB97M-V_eV": {"adiabatic ionisation energy": 7.92, "adiabatic electron affinity": 1.67}}], "thresholds": [{"bond dissociation energy at 0 K": "Co(EtCp)F → CoF + EtCp", "eV": {"ωB97M-V": 3.48, "PBE0-D3(BJ)": 3.51, "r²SCAN-D4": 3.54, "B2GP-PLYP-D3(BJ)": 3.69}, "agreement": "They agree on its sign, and span 0.21 eV (6% of ωB97M-V's).", "of_which_eV": {"zero-point": -0.12, "spin–orbit": -0.09}}, {"dissociative ionisation": "e⁻ + Co(EtCp)F → CoF⁺ + EtCp + 2 e⁻", "eV": {"ωB97M-V": 12.19, "PBE0-D3(BJ)": 12.14, "r²SCAN-D4": 12.33, "B2GP-PLYP-D3(BJ)": 12.16}, "agreement": "They agree on its sign, and span 0.19 eV (2% of ωB97M-V's).", "of_which_eV": {"zero-point": -0.11, "spin–orbit": -0.01}, "dissociation_energy_of_Co(EtCp)F⁺_into_these_in_ωB97M-V_eV": 4.07}, {"dissociative ionisation": "e⁻ + Co(EtCp)F → CoF + EtCp⁺ + 2 e⁻", "eV": {"ωB97M-V": 11.41, "PBE0-D3(BJ)": 11.32, "r²SCAN-D4": 11.3, "B2GP-PLYP-D3(BJ)": 11.5}, "agreement": "They agree on its sign, and span 0.20 eV (2% of ωB97M-V's).", "of_which_eV": {"zero-point": -0.1, "spin–orbit": -0.09}, "dissociation_energy_of_Co(EtCp)F⁺_into_these_in_ωB97M-V_eV": 3.29}, {"dissociative attachment": "e⁻ + Co(EtCp)F → CoF⁻ + EtCp", "eV": {"ωB97M-V": 2.07, "PBE0-D3(BJ)": 2.02, "r²SCAN-D4": 2.0, "B2GP-PLYP-D3(BJ)": 2.11}, "agreement": "They agree on its sign, and span 0.11 eV (5% of ωB97M-V's).", "of_which_eV": {"zero-point": -0.13, "spin–orbit": 0.0}, "dissociation_energy_of_Co(EtCp)F⁻_into_these_in_ωB97M-V_eV": 3.26}, {"dissociative attachment": "e⁻ + Co(EtCp)F → CoF + EtCp⁻", "eV": {"ωB97M-V": 1.82, "PBE0-D3(BJ)": 1.9, "r²SCAN-D4": 1.96, "B2GP-PLYP-D3(BJ)": 1.96}, "agreement": "They agree on its sign, and span 0.14 eV (8% of ωB97M-V's).", "of_which_eV": {"zero-point": -0.14, "spin–orbit": -0.09}, "dissociation_energy_of_Co(EtCp)F⁻_into_these_in_ωB97M-V_eV": 3.0}, {"ion pair": "e⁻ + Co(EtCp)F → CoF⁻ + EtCp⁺ + e⁻", "eV": {"ωB97M-V": 10.0, "PBE0-D3(BJ)": 9.84, "r²SCAN-D4": 9.76, "B2GP-PLYP-D3(BJ)": 9.92}, "agreement": "They agree on its sign, and span 0.24 eV (2% of ωB97M-V's).", "of_which_eV": {"zero-point": -0.11, "spin–orbit": 0.0}}]}, {"parts": [{"species": "Co(EtCp)", "name": "(ethylcyclopentadienyl)cobalt", "spins": {"Co(EtCp)": "triplet", "Co(EtCp)⁺": "quartet", "Co(EtCp)⁻": "quartet"}, "in_ωB97M-V_eV": {"adiabatic ionisation energy": 6.5, "adiabatic electron affinity": 0.66}}, {"species": "F", "name": "fluorine atom", "spins": {"F": "doublet", "F⁺": "triplet", "F⁻": "singlet"}, "in_ωB97M-V_eV": {"adiabatic ionisation energy": 17.43, "adiabatic electron affinity": 3.34}}], "thresholds": [{"bond dissociation energy at 0 K": "Co(EtCp)F → Co(EtCp) + F", "eV": {"ωB97M-V": 5.41, "PBE0-D3(BJ)": 5.35, "r²SCAN-D4": 5.49, "B2GP-PLYP-D3(BJ)": 5.08}, "agreement": "They agree on its sign, and span 0.41 eV (8% of ωB97M-V's).", "of_which_eV": {"zero-point": -0.07, "spin–orbit": 0.0}}, {"dissociative ionisation": "e⁻ + Co(EtCp)F → Co(EtCp)⁺ + F + 2 e⁻", "eV": {"ωB97M-V": 11.91, "PBE0-D3(BJ)": 11.75, "r²SCAN-D4": 11.93, "B2GP-PLYP-D3(BJ)": 11.93}, "agreement": "They agree on its sign, and span 0.18 eV (2% of ωB97M-V's).", "of_which_eV": {"zero-point": -0.06, "spin–orbit": 0.0}, "dissociation_energy_of_Co(EtCp)F⁺_into_these_in_ωB97M-V_eV": 3.79}, {"dissociative ionisation": "e⁻ + Co(EtCp)F → Co(EtCp) + F⁺ + 2 e⁻", "eV": {"ωB97M-V": 22.84, "PBE0-D3(BJ)": 22.78, "r²SCAN-D4": 23.01, "B2GP-PLYP-D3(BJ)": 22.45}, "agreement": "They agree on its sign, and span 0.56 eV (2% of ωB97M-V's).", "of_which_eV": {"zero-point": -0.07, "spin–orbit": 0.0}, "dissociation_energy_of_Co(EtCp)F⁺_into_these_in_ωB97M-V_eV": 14.71}, {"dissociative attachment": "e⁻ + Co(EtCp)F → Co(EtCp)⁻ + F", "eV": {"ωB97M-V": 4.75, "PBE0-D3(BJ)": 4.55, "r²SCAN-D4": 4.5, "B2GP-PLYP-D3(BJ)": 4.31}, "agreement": "They agree on its sign, and span 0.44 eV (9% of ωB97M-V's).", "of_which_eV": {"zero-point": -0.12, "spin–orbit": 0.0}, "dissociation_energy_of_Co(EtCp)F⁻_into_these_in_ωB97M-V_eV": 5.94}, {"dissociative attachment": "e⁻ + Co(EtCp)F → Co(EtCp) + F⁻", "eV": {"ωB97M-V": 2.07, "PBE0-D3(BJ)": 2.13, "r²SCAN-D4": 2.2, "B2GP-PLYP-D3(BJ)": 1.73}, "agreement": "They agree on its sign, and span 0.47 eV (23% of ωB97M-V's).", "of_which_eV": {"zero-point": -0.07, "spin–orbit": 0.0}, "dissociation_energy_of_Co(EtCp)F⁻_into_these_in_ωB97M-V_eV": 3.26}, {"ion pair": "e⁻ + Co(EtCp)F → Co(EtCp)⁺ + F⁻ + e⁻", "eV": {"ωB97M-V": 8.58, "PBE0-D3(BJ)": 8.53, "r²SCAN-D4": 8.64, "B2GP-PLYP-D3(BJ)": 8.58}, "agreement": "They agree on its sign, and span 0.11 eV (1% of ωB97M-V's).", "of_which_eV": {"zero-point": -0.06, "spin–orbit": 0.0}}]}], "notes": ["In ωB97M-V the lowest dissociative ionisation here is e⁻ + Co(EtCp)F → CoF + EtCp⁺ + 2 e⁻, at 11.41 eV. It's the lowest in the other methods too.", "In ωB97M-V the lowest dissociative attachment here is e⁻ + Co(EtCp)F → CoF + EtCp⁻, at 1.82 eV. Another is lower in B2GP-PLYP-D3(BJ)."]}, "structures": [{"species": "Co(EtCp)F", "spin": "quartet", "⟨S²⟩_in_ωB97M-V": 3.76, "spins_relaxed": ["doublet", "quartet"], "in_ωB97X-D3(BJ)": {"parts": [{"part": "Co", "count": 1, "Hirshfeld_charge_e": 0.39, "Hirshfeld_spin": 2.6}, {"part": "EtCp", "count": 1, "distances_Å": {"Co–C": [2.168, 2.168, 2.223, 2.225, 2.272]}, "Hirshfeld_charge_e": -0.03, "Hirshfeld_spin": 0.29}, {"part": "F", "count": 1, "distances_Å": {"Co–F": 1.789}, "Hirshfeld_charge_e": -0.36, "Hirshfeld_spin": 0.11}], "angles_degrees": {"EtCp–Co–F": [159]}, "zero_point_energy_eV": 3.888, "atoms_Å": "Co 0.000 0.000 0.000; C -0.818 0.623 1.973; C -1.924 0.174 1.196; C -3.109 1.003 0.771; C -3.355 0.986 -0.740; C -1.675 -1.187 0.852; C -0.428 -1.579 1.422; C 0.107 -0.454 2.118; H -0.700 1.629 2.377; H -4.006 0.636 1.300; H -2.952 2.038 1.114; H -3.562 -0.034 -1.101; H -4.219 1.616 -1.005; H -2.474 1.360 -1.287; H -2.327 -1.821 0.250; H 0.025 -2.569 1.354; H 1.042 -0.427 2.678; F 0.373 0.787 -1.562"}}, {"species": "Co(EtCp)F⁺", "spin": "triplet", "⟨S²⟩_in_ωB97M-V": 2.53, "spins_relaxed": ["singlet", "triplet", "quintet"], "electronic_energies_of_other_low_spins_over_this_one_eV": {"singlet": {"ωB97M-V": 0.17, "PBE0-D3(BJ)": 0.16, "r²SCAN-D4": -0.29, "B2GP-PLYP-D3(BJ)": 0.56}, "quintet": {"ωB97M-V": 0.34, "PBE0-D3(BJ)": 0.15, "r²SCAN-D4": 0.09, "B2GP-PLYP-D3(BJ)": 0.28}}, "starts_relaxed": {"by the learned potential": 96, "by DFT": 7}, "in_ωB97X-D3(BJ)": {"parts": [{"part": "Co", "count": 1, "Hirshfeld_charge_e": 0.54, "Hirshfeld_spin": 2.34}, {"part": "EtCp", "count": 1, "distances_Å": {"Co–C": [2.195, 2.195, 2.203, 2.207, 2.217]}, "Hirshfeld_charge_e": 0.73, "Hirshfeld_spin": -0.47}, {"part": "F", "count": 1, "distances_Å": {"Co–F": 1.734}, "Hirshfeld_charge_e": -0.27, "Hirshfeld_spin": 0.14}], "angles_degrees": {"EtCp–Co–F": [137]}, "zero_point_energy_eV": 3.865, "atoms_Å": "Co 0.000 0.000 0.000; C -1.055 0.381 1.912; C -2.010 -0.032 0.883; C -3.141 0.780 0.378; C -3.593 0.469 -1.048; C -1.650 -1.387 0.477; C -0.522 -1.763 1.198; C -0.150 -0.654 2.098; H -1.063 1.349 2.416; H -3.965 0.583 1.098; H -2.897 1.846 0.508; H -3.936 -0.571 -1.154; H -4.436 1.120 -1.317; H -2.777 0.656 -1.763; H -2.171 -1.977 -0.276; H 0.002 -2.719 1.128; H 0.694 -0.661 2.792; F -0.171 1.105 -1.325"}}, {"species": "Co(EtCp)F⁻", "spin": "triplet", "⟨S²⟩_in_ωB97M-V": 2.03, "spins_relaxed": ["singlet", "triplet", "quintet"], "starts_relaxed": {"by the learned potential": 32, "by DFT": 5}, "in_ωB97X-D3(BJ)": {"parts": [{"part": "Co", "count": 1, "Hirshfeld_charge_e": 0.02, "Hirshfeld_spin": 1.86}, {"part": "EtCp", "count": 1, "distances_Å": {"Co–C": [2.182, 2.189, 2.19, 2.202, 2.204]}, "Hirshfeld_charge_e": -0.57, "Hirshfeld_spin": 0.07}, {"part": "F", "count": 1, "distances_Å": {"Co–F": 1.863}, "Hirshfeld_charge_e": -0.45, "Hirshfeld_spin": 0.07}], "angles_degrees": {"EtCp–Co–F": [177]}, "zero_point_energy_eV": 3.821, "atoms_Å": "Co 0.000 0.000 0.000; C 0.406 -1.859 1.081; C 0.317 -0.781 2.013; C 1.416 -0.318 2.936; C 1.613 1.201 2.943; C -1.008 -0.250 1.928; C -1.726 -0.993 0.941; C -0.852 -1.989 0.417; H 1.292 -2.476 0.912; H 1.219 -0.665 3.970; H 2.357 -0.804 2.625; H 0.700 1.716 3.285; H 2.440 1.501 3.611; H 1.825 1.560 1.923; H -1.406 0.578 2.518; H -2.764 -0.828 0.644; H -1.101 -2.722 -0.353; F 0.650 1.235 -1.233"}}], "notes_on_the_results": {"doubts": ["The methods disagree on the spin of Co(EtCp)F⁺: the singlet is lower in r²SCAN-D4, by up to 0.29 eV. The relaxed Co(EtCp)F⁺ is taken as the triplet in every method.", "In ωB97M-V, Co(EtCp)F⁺ is a mixture of spins (⟨S²⟩ is 2.53, against 2.00 for a pure triplet), and no energy is corrected for that.", "The methods disagree on the spin of CoF: the quintet is lower in B2GP-PLYP-D3(BJ), by up to 0.10 eV. The relaxed CoF is taken as the triplet in every method.", "In ωB97M-V, CoF is a mixture of spins (⟨S²⟩ is 2.34, against 2.00 for a pure triplet), and no energy is corrected for that.", "The methods disagree on the spin of EtCp⁺: the singlet is lower in ωB97M-V, by up to 0.08 eV. The relaxed EtCp⁺ is taken as the triplet in every method.", "In ωB97M-V, Co(EtCp)F⁺ at the neutral's structure is a mixture of spins (⟨S²⟩ is 2.61, against 2.00 for a pure triplet), and no energy is corrected for that."]}, "run_times": ["ωB97X-D3(BJ) relaxations of a neutral species, with its vibrations, and its single points in four functionals and with spin–orbit coupling, and its ions at that structure, its Hartree–Fock orbitals and its dipole in small fields, in PySCF, 3 runs (16 to 18 atoms): 939 to 2,323 s each on 8 vCPUs (AMD EPYC, Intel Xeon).", "search over the ions' shapes, conformers and spins, with the learned potential OrbMol-v2, 3 runs (16 to 18 atoms): 84 to 172 s each on 4 vCPUs (AMD EPYC).", "ωB97X-D3(BJ) relaxations of a cation, with its vibrations, and its single points in four functionals and with spin–orbit coupling, in PySCF, 3 runs (16 to 18 atoms): 622 to 4,334 s each on 8 vCPUs (AMD EPYC).", "ωB97X-D3(BJ) relaxations of an anion, with its vibrations, and its single points in four functionals and with spin–orbit coupling, in PySCF, 3 runs (16 to 18 atoms): 391 to 3,123 s each on 8 vCPUs (AMD EPYC, Intel Xeon).", "ωB97X-D3(BJ) relaxations of a neutral species, with its vibrations, and its single points in four functionals and with spin–orbit coupling, and its ions at that structure, its Hartree–Fock orbitals and its dipole in small fields, in PySCF, 2 runs (1 to 2 atoms): 14 to 311 s each on 4 vCPUs (AMD EPYC).", "ωB97X-D3(BJ) relaxations of a cation, with its vibrations, and its single points in four functionals and with spin–orbit coupling, in PySCF, 2 runs (1 to 2 atoms): 10 to 66 s each on 4 vCPUs (AMD EPYC, Intel Xeon).", "ωB97X-D3(BJ) relaxations of an anion, with its vibrations, and its single points in four functionals and with spin–orbit coupling, in PySCF, 2 runs (1 to 2 atoms): 13 to 207 s each on 4 vCPUs (AMD EPYC)."]}